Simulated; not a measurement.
{"formula": "Ba4AgGa3", "space_group": "Pmm2", "property": "orbital make-up of the electronic states", "method": {"name": "r²SCAN, with Löwdin's projections of the states", "program": "our DFT code", "known_error": "In our tests on 61 crystals, our DFT code and VASP agreed within 0.05 eV on a centre and 1 point on a share nine times in ten, but another choice of orbitals often changes a share by 10 to 60% of itself, and typically moves a centre by 0.1 eV, or by 0.3 for an early metal's d and 0.7 for a metal's p."}, "notes": ["Our DFT code projects the states on free atoms' orbitals, made orthogonal by Löwdin's method, and our own script averages over energy, so counts and shares are approximate.", "A shell's centre is the mean energy of the middle 80% of its filled states, over all its element's atoms, and its marks are the means around their 10% and 90% points. Its count includes its share of the bonds, so a formally empty shell has one too.", "Energies are from the Fermi level, and states are counted down to −12 eV, or −17 for Ba 5p, Ga 4s and Ga 4p. A shell may have gaps between its marks, so its centre is a mean and needn't be a level. Weight in a distant band can pull a mark far out, and the centre too.", "Densities of states are of both spins, and are converged to about 5%, except beside narrow peaks and in dips. Those at the Fermi level are averaged over about 0.1 eV, so beside a steep edge they take in its tail.", "The rest of the states lies in shells that aren't named, such as most elements' outer s, or in no orbital, as between the atoms. Most metals' empty p shells aren't projected on, so their neighbours' counts and shares take in part of that weight.", "The empty d shell of Ba is projected on for the shares, and not for the counts.", "The d shell of Ba is wide enough to take in part of the neighbours' states, so its weight at the Fermi level can be too high.", "These states are calculated without spin–orbit coupling, which would split Ba 5p."], "caution": "The crystal's structure or ground state is in some doubt; see the notes after the results.", "structure": {"cell": {"a": 4.625, "b": 5.303, "c": 11.481}, "sites": [["Ba", "1a", 0, 0, 0], ["Ba", "1b", 0, 0.5, 0.4975], ["Ba", "1c", 0.5, 0, 0.2897], ["Ba", "1d", 0.5, 0.5, 0.7916], ["Ag", "1a", 0, 0, 0.6963], ["Ga", "1b", 0, 0.5, 0.1956], ["Ga", "1c", 0.5, 0, 0.5955], ["Ga", "1d", 0.5, 0.5, 0.0923]], "relaxed_in": "r²SCAN", "starting_structure": "a calculated one from the Alexandria database"}, "values": {"filled_shells": {"Ba 5p": {"electrons_per_atom": 6.0, "centre_eV": -14.26, "lower_mark_eV": -14.6, "upper_mark_eV": -14.0}, "Ag 4d": {"electrons_per_atom": 9.8, "centre_eV": -5.04, "lower_mark_eV": -5.5, "upper_mark_eV": -4.7}, "Ga 4s": {"electrons_per_atom": 1.5, "centre_eV": -5.91, "lower_mark_eV": -7.5, "upper_mark_eV": -2.8}, "Ga 4p": {"electrons_per_atom": 2.9, "centre_eV": -1.51, "lower_mark_eV": -6.2, "upper_mark_eV": -0.2}}, "states_at_the_fermi_level_per_eV_per_atom": 0.91, "mean_states_per_eV_per_atom_in_ranges_from_the_fermi_level": {"−1.5 to 0 eV": 0.71, "−0.3 to 0 eV": 0.79, "0 to 0.3 eV": 0.81, "0 to 1.5 eV": 0.92}, "shares_at_the_fermi_level_percent": {"Ba 5d": 50, "Ga 4p": 40, "Ag 4d": 1, "Ga 4s": 1, "the rest": 8}, "states_at_the_fermi_level_per_eV_per_atom_of_its_element": {"Ba 5d": 0.91, "Ag 4d": 0.073, "Ga 4s": 0.023, "Ga 4p": 0.96}}, "ground_state": {"method": "r²SCAN", "program": "our DFT code", "energy_above_hull_meV_per_atom": 50, "magnetic_order": "ferromagnetic", "kind_of_order_is_decided_in_this_method": false}, "notes_on_the_results": {"notes": ["Within 1.5 eV of the Fermi level the density of states, per eV and atom and averaged over about 0.1 eV, is highest (1.28) at +1.10 eV. Within 1.5 eV of the Fermi level it is lowest (0.51) at the lower end of that range.", "The remaining notes are on the crystal's structure and ground state.", "The magnetic order is undecided, since a rougher run with opposed spins, which are slight within the atomic spheres, ended near or below parallel spins and wasn't followed up. DFT often gives a metal weak moments that the real one lacks, so this one's may not be real."]}, "run_times": {"this_property": ["Our DFT code, r²SCAN single point with density of states, 4 runs (8 atoms, 1,092-point k-mesh for the density of states, spin-polarised): from 2.1 min (168 k-points) to 4.2 min (600 k-points) on 16 vCPUs (AMD EPYC), summing to 12 min.", "Of these, the runs added for the analysis of the shells (methods run: r²SCAN) used 1.7 vCPU-hours.", "Of these, the runs added for the analysis of the Fermi level (methods run: r²SCAN) used 82 vCPU-minutes.", "A calculation may also rest on runs that weren't added for it."]}}